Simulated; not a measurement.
{"series": "The Ba–Pd system: Hall coefficients", "what_changes": "the structure, and the share of Pd where the formulas differ", "about": "These values are gathered from the members' own records, and the series may have further members that aren't given here. A pair of members is compared in the methods that have both. The methods disagree on it if two put it in opposite orders, each by more than any stated margin, and it's otherwise too close to tell if one is within that margin. Signs are counted likewise. A percentage is null where the mean size is within the margin. Agreement between methods doesn't show that they're right.", "quantities": [{"quantity": "the mean weak-field Hall coefficient at 295 K, for equal mean free paths, in 1e-10 m³/C", "methods_and_checks": ["Plane-wave PAW DFT, on perfect crystals at zero pressure, some of which may really be disordered, or stable only at another pressure or temperature. The main method is r²SCAN. Every method takes the main one's 0 K lattice. The transport is semiclassical, and the scattering isn't calculated: all states are assumed to have equal paths. The mean is a third of the Hall tensor's trace, and is negative for electrons. Our Hall coefficients missed their lab check, which was fixed beforehand for equal paths. In 15 nonmagnetic compounds at room temperature, two of them silicides and none an aluminide, the main method's differed from the measured ones by a median 59%, with one sign wrong, and 5 of 14 elements' signs were wrong too. For equal times the compounds' differed by 57%, with no sign wrong. With the phonons' own scattering they differed by 39%, with no sign wrong, in the 14 that gave a value. Most of the measurements are of films or were read off figures, and three doubtful ones were left out. Other studies of three of our worst misses, which we looked for only afterwards, differ from those used by up to tenfold and lie nearer to ours, so these figures may overstate our errors up to twofold."], "members": [{"member": "Ba2Pd (Pnma)", "note": "In r²SCAN its ρλ differs 2.4-fold between directions, so a polycrystal's Hall coefficient can lie far from this mean.", "r²SCAN": 6.31, "PBEsol": 6.4, "LAK": 6.3, "HSE06": 8.26, "r²SCAN with spin–orbit coupling": 6.22}, {"member": "BaPd (Cmcm)", "note": "In HSE06 the program found a gap on its coarse mesh, and warned that it may be false. The mean Hall coefficient's sign depends on the scattering: r²SCAN's for equal paths is the opposite of that for the phonons' own scattering in RPBE, and so may be wrong. In r²SCAN its bands' parts of the mean Hall coefficient for equal paths nearly cancel, so unequal scattering could change even its sign. In r²SCAN its ρλ differs 2.1-fold between directions, so a polycrystal's Hall coefficient can lie far from this mean.", "r²SCAN": 16.8, "PBEsol": -9.45, "LAK": 27.9, "HSE06": -15.1, "r²SCAN with spin–orbit coupling": 16.5}, {"member": "BaPd2 (Fd-3m)", "note": "The mean Hall coefficient's sign depends on the scattering: r²SCAN's for equal paths is the opposite of that for equal times, and so may be wrong.", "r²SCAN": -35.2, "PBEsol": -35.6, "LAK": -28.4, "HSE06": -36.9, "r²SCAN with spin–orbit coupling": -35.6}, {"member": "BaPd5 (P6/mmm)", "note": "In HSE06 the program warned of a possible lower state, with a gap or unpaired spins, though true metals can get that warning too. None was searched for. For a field along at least one axis, the Hall coefficient's sign depends on the scattering.", "r²SCAN": 1.65, "PBEsol": 1.57, "LAK": 1.5, "HSE06": 1.7, "r²SCAN with spin–orbit coupling": 1.73}], "agreement": {"margin": 0.05, "all methods": {"on_each_member's_sign": {"agree": 3, "disagree": 1}, "on_each_pair's_order": {"agree": 4, "disagree": 2}}, "PBEsol against r²SCAN": {"on_each_member's_sign": {"agree": 3, "disagree": 1}, "on_each_pair's_order": {"agree": 4, "disagree": 2}, "mean_difference": -6.66, "mean_absolute_difference_as_percent_of_the_mean_size": 44.7, "mean_absolute_difference_in_changes_between_members_as_percent_of_their_mean_size": 49.4}, "LAK against r²SCAN": {"on_each_member's_sign": {"agree": 4, "disagree": 0}, "on_each_pair's_order": {"agree": 6, "disagree": 0}, "mean_difference": 4.44, "mean_absolute_difference_as_percent_of_the_mean_size": 30.1, "mean_absolute_difference_in_changes_between_members_as_percent_of_their_mean_size": 25.2}, "HSE06 against r²SCAN": {"on_each_member's_sign": {"agree": 3, "disagree": 1}, "on_each_pair's_order": {"agree": 4, "disagree": 2}, "mean_difference": -7.9, "mean_absolute_difference_as_percent_of_the_mean_size": 59.4, "mean_absolute_difference_in_changes_between_members_as_percent_of_their_mean_size": 64.3}, "r²SCAN with spin–orbit coupling against r²SCAN": {"on_each_member's_sign": {"agree": 4, "disagree": 0}, "on_each_pair's_order": {"agree": 6, "disagree": 0}, "mean_difference": -0.177, "mean_absolute_difference_as_percent_of_the_mean_size": 1.5, "mean_absolute_difference_in_changes_between_members_as_percent_of_their_mean_size": 1.0}}}, {"quantity": "the mean weak-field Hall coefficient at 295 K, for equal relaxation times, in 1e-10 m³/C", "methods_and_checks": ["Plane-wave PAW DFT, on perfect crystals at zero pressure, some of which may really be disordered, or stable only at another pressure or temperature. The main method is r²SCAN. Every method takes the main one's 0 K lattice. The transport is semiclassical, and the scattering isn't calculated: all states are assumed to have equal times. The mean is a third of the Hall tensor's trace, and is negative for electrons. Our Hall coefficients missed their lab check, which was fixed beforehand for equal paths. In 15 nonmagnetic compounds at room temperature, two of them silicides and none an aluminide, the main method's differed from the measured ones by a median 59%, with one sign wrong, and 5 of 14 elements' signs were wrong too. For equal times the compounds' differed by 57%, with no sign wrong. With the phonons' own scattering they differed by 39%, with no sign wrong, in the 14 that gave a value. Most of the measurements are of films or were read off figures, and three doubtful ones were left out. Other studies of three of our worst misses, which we looked for only afterwards, differ from those used by up to tenfold and lie nearer to ours, so these figures may overstate our errors up to twofold."], "members": [{"member": "Ba2Pd (Pnma)", "note": "In r²SCAN its ρλ differs 2.4-fold between directions, so a polycrystal's Hall coefficient can lie far from this mean.", "r²SCAN": 14.9, "PBEsol": 19.6, "LAK": 13.2, "HSE06": 20.6, "r²SCAN with spin–orbit coupling": 14.1}, {"member": "BaPd (Cmcm)", "note": "In HSE06 the program found a gap on its coarse mesh, and warned that it may be false. The mean Hall coefficient's sign depends on the scattering: r²SCAN's for equal paths is the opposite of that for the phonons' own scattering in RPBE, and so may be wrong. In r²SCAN its bands' parts of the mean Hall coefficient for equal paths nearly cancel, so unequal scattering could change even its sign. In r²SCAN its ρλ differs 2.1-fold between directions, so a polycrystal's Hall coefficient can lie far from this mean.", "r²SCAN": 11.2, "PBEsol": -13.8, "LAK": 21.8, "HSE06": -22.0, "r²SCAN with spin–orbit coupling": -16.9}, {"member": "BaPd2 (Fd-3m)", "note": "The mean Hall coefficient's sign depends on the scattering: r²SCAN's for equal paths is the opposite of that for equal times, and so may be wrong.", "r²SCAN": 15.7, "PBEsol": 8.2, "LAK": 18.8, "HSE06": 13.8, "r²SCAN with spin–orbit coupling": 16.0}, {"member": "BaPd5 (P6/mmm)", "note": "In HSE06 the program warned of a possible lower state, with a gap or unpaired spins, though true metals can get that warning too. None was searched for. For a field along at least one axis, the Hall coefficient's sign depends on the scattering.", "r²SCAN": -0.03, "PBEsol": 0.339, "LAK": -0.845, "HSE06": -0.772, "r²SCAN with spin–orbit coupling": -0.117}], "agreement": {"margin": 0.05, "all methods": {"on_each_member's_sign": {"agree": 2, "disagree": 2}, "on_each_pair's_order": {"agree": 2, "disagree": 4}}, "PBEsol against r²SCAN": {"on_each_member's_sign": {"agree": 2, "disagree": 1, "too_close_to_tell": 1}, "on_each_pair's_order": {"agree": 4, "disagree": 2}, "mean_difference": -6.86, "mean_absolute_difference_as_percent_of_the_mean_size": 89.8, "mean_absolute_difference_in_changes_between_members_as_percent_of_their_mean_size": 190.5}, "LAK against r²SCAN": {"on_each_member's_sign": {"agree": 3, "disagree": 0, "too_close_to_tell": 1}, "on_each_pair's_order": {"agree": 4, "disagree": 2}, "mean_difference": 2.8, "mean_absolute_difference_as_percent_of_the_mean_size": 38.8, "mean_absolute_difference_in_changes_between_members_as_percent_of_their_mean_size": 80.2}, "HSE06 against r²SCAN": {"on_each_member's_sign": {"agree": 2, "disagree": 1, "too_close_to_tell": 1}, "on_each_pair's_order": {"agree": 4, "disagree": 2}, "mean_difference": -7.54, "mean_absolute_difference_as_percent_of_the_mean_size": 99.3, "mean_absolute_difference_in_changes_between_members_as_percent_of_their_mean_size": 231.6}, "r²SCAN with spin–orbit coupling against r²SCAN": {"on_each_member's_sign": {"agree": 2, "disagree": 1, "too_close_to_tell": 1}, "on_each_pair's_order": {"agree": 5, "disagree": 1}, "mean_difference": -7.17, "mean_absolute_difference_as_percent_of_the_mean_size": 70.0, "mean_absolute_difference_in_changes_between_members_as_percent_of_their_mean_size": 168.8}}}, {"quantity": "the transverse magnetoresistance at 295 K, in 10 T and for a path of 10 nm, in %", "methods_and_checks": ["Plane-wave PAW DFT, on perfect crystals at zero pressure, some of which may really be disordered, or stable only at another pressure or temperature. The main method is r²SCAN. Every method takes the main one's 0 K lattice. The transport is semiclassical, and the scattering isn't calculated: all states are assumed to have equal paths. It's a mean over three axes at right angles, and has no lab check."], "members": [{"member": "Ba2Pd (Pnma)", "r²SCAN": 2.9, "PBEsol": 3.3, "LAK": 2.9, "HSE06": 3.0, "r²SCAN with spin–orbit coupling": 3.4}, {"member": "BaPd (Cmcm)", "note": "In HSE06 the program found a gap on its coarse mesh, and warned that it may be false.", "r²SCAN": 7.0, "PBEsol": 5.8, "LAK": 7.3, "HSE06": 8.8, "r²SCAN with spin–orbit coupling": 5.8}, {"member": "BaPd2 (Fd-3m)", "r²SCAN": 2.4, "PBEsol": 2.1, "LAK": 2.7, "HSE06": 2.2, "r²SCAN with spin–orbit coupling": 2.4}, {"member": "BaPd5 (P6/mmm)", "note": "In HSE06 the program warned of a possible lower state, with a gap or unpaired spins, though true metals can get that warning too. None was searched for.", "r²SCAN": 2.1, "PBEsol": 2.1, "LAK": 2.2, "HSE06": 2.1, "r²SCAN with spin–orbit coupling": 1.9}], "agreement": {"margin": 0.01, "all methods": {"on_each_member's_sign": {"agree": 4, "disagree": 0}, "on_each_pair's_order": {"agree": 5, "disagree": 0, "too_close_to_tell": 1}}, "PBEsol against r²SCAN": {"on_each_member's_sign": {"agree": 4, "disagree": 0}, "on_each_pair's_order": {"agree": 5, "disagree": 0, "too_close_to_tell": 1}, "mean_difference": -0.275, "mean_absolute_difference_as_percent_of_the_mean_size": 13.2, "mean_absolute_difference_in_changes_between_members_as_percent_of_their_mean_size": 33.6}, "LAK against r²SCAN": {"on_each_member's_sign": {"agree": 4, "disagree": 0}, "on_each_pair's_order": {"agree": 6, "disagree": 0}, "mean_difference": 0.175, "mean_absolute_difference_as_percent_of_the_mean_size": 4.9, "mean_absolute_difference_in_changes_between_members_as_percent_of_their_mean_size": 7.2}, "HSE06 against r²SCAN": {"on_each_member's_sign": {"agree": 4, "disagree": 0}, "on_each_pair's_order": {"agree": 6, "disagree": 0}, "mean_difference": 0.425, "mean_absolute_difference_as_percent_of_the_mean_size": 14.6, "mean_absolute_difference_in_changes_between_members_as_percent_of_their_mean_size": 40.1}, "r²SCAN with spin–orbit coupling against r²SCAN": {"on_each_member's_sign": {"agree": 4, "disagree": 0}, "on_each_pair's_order": {"agree": 6, "disagree": 0}, "mean_difference": -0.225, "mean_absolute_difference_as_percent_of_the_mean_size": 13.2, "mean_absolute_difference_in_changes_between_members_as_percent_of_their_mean_size": 34.9}}}]}